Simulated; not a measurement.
{"formula": "ScZrIrZn", "space_group": "F-43m", "property": "Mössbauer parameters", "of": {"nucleus": "193Ir"}, "method": {"name": "r²SCAN", "program": "dft", "known_error": "In our tests its isomer shifts missed 7 measured ones by 0.12 mm/s on average, of a range of 2.5, but none was in an alloy."}, "notes": ["The parameters are for atoms at rest. They are calculated with harder PAW data than usual. Velocities are for the γ ray of 73 keV.", "The isomer shift is against Ir metal, from the density at the nucleus by a straight line that is fitted to the measured shifts of 7 sites. So few sites make the known error itself unsure, and five of them are complex ions, which we calculated in salts of our own choice.", "The values leave out spin–orbit coupling."], "values": {"sites": {"Ir": {"isomer_shift_mm_per_s": 1.78, "quadrupole_splitting_mm_per_s": 0}}}, "structure": {"cell": {"a": 6.575}, "sites": [["Sc", "4a", 0, 0, 0], ["Zr", "4b", 0.5, 0.5, 0.5], ["Ir", "4c", 0.25, 0.25, 0.25], ["Zn", "4d", 0.75, 0.75, 0.75]], "relaxed_in": "r²SCAN", "starting_structure": "a calculated one from the Alexandria database"}, "ground_state": {"method": "r²SCAN", "program": "dft", "energy_above_hull_meV_per_atom": 36, "magnetic_order": "none"}, "notes_on_the_results": {"notes": ["By Löwdin's projections, Ir's d orbitals hold 8.05 electrons. These counts move charge from anions to cations, so they compare only between sites with like neighbours, and to about 0.03 electron."]}, "run_times": {"this_property": ["r²SCAN single point with electric field gradients, 2 runs (4 atoms, 800 eV cutoff): 46 s (18×18×18 k-mesh) and 91 s (24×24×24 k-mesh) on 4 vCPUs (AMD EPYC).", "r²SCAN single point (4 atoms, 14×14×14 k-mesh): 14 s on 4 vCPUs (AMD EPYC).", "Together these used 10 vCPU-minutes."]}}